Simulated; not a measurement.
{"formula": "Rb2YbMgBi2", "space_group": "P-4m2", "property": "effective masses", "method": {"name": "r²SCAN+rVV10 without spin–orbit coupling or phonons, as the bare bands' conductivity masses, averaged over each edge's carriers at 300 K", "program": "The DFT code and BoltzTraP2 26.3.1"}, "notes": ["A carrier's mass is the harmonic mean over directions.", "The distance to the next band is the least at one k-point, among the states within 0.1 eV of the edge.", "Spin–orbit coupling on its heavy atoms can change the masses markedly.", "Values are capped at 50 mₑ. A heavier mass is only rough, and the interpolation's noise can make it far too light.", "Coordinates of k are in the reciprocal axes of the conventional cell.", "The remaining notes are on the crystal's structure and ground state.", "r²SCAN binds trivalent Yb too weakly, by about 0.6 eV for each Yb atom beyond its usual error, and divalent YbCl₂ by 0.4, in our tests against measurement.", "r²SCAN puts ytterbium's filled 4f states too high, so the real gap may be much wider than r²SCAN's.", "With spin–orbit coupling a gap in r²SCAN+rVV10 is usually too narrow, so it needn't be nearer the real one than the gap without."], "caution": "Some of these results are doubtful; see the notes after them.", "structure": {"cell": {"a": 5.128, "c": 8.686}, "sites": [["Rb", "2g", 0, 0.5, 0.3571], ["Yb", "1a", 0, 0, 0], ["Mg", "1b", 0.5, 0.5, 0], ["Bi", "2g", 0, 0.5, 0.7991]], "relaxed_in": "r²SCAN+rVV10", "starting_structure": "a calculated one from the Open Quantum Materials Database"}, "values": {"electron_mass_mₑ": 0.44, "electron_masses_by_direction_mₑ": {"in the ab plane": 0.42, "along c": 0.51}, "electron_density_of_states_mass_mₑ": 0.5, "effective_density_of_conduction_states_at_300_K_per_cm3": 8.8e+18, "conduction_bottom_at": "Γ", "distance_to_the_next_conduction_band_eV": 0.59, "hole_mass_mₑ": "over 50", "hole_masses_by_direction_mₑ": {"in the ab plane": "over 50", "along c": "over 50"}, "hole_density_of_states_mass_mₑ": "over 50", "valence_top_at": "near k = (0.19, 0.19, 0.1)", "distance_to_the_next_valence_band_eV": 0.0}, "ground_state": {"method": "r²SCAN+rVV10", "program": "dft", "energy_above_hull_meV_per_atom": 0, "magnetic_order": "none"}, "notes_on_the_results": {"notes": ["Holes, whose edge lies at a point near k = (0.19, 0.19, 0.1): 120 mₑ in the ab plane and 1100 along c, with a harmonic mean of 170. Their density-of-states mass, with all bands and valleys, is 63 mₑ. At the edge's own wavevector, the next band lies 0.04 eV lower. Among the states within 0.1 eV of the edge, that vertical distance falls to zero.", "Spin–orbit coupling may invert these bands, which would make these masses false.", "The gap of these bands, 0.11 eV, is well under HSE06's, 1.05, so their edges may be other states than the real ones, or have other shapes.", "r²SCAN+rVV10 puts ytterbium's filled 4f states too high, so the holes here may be theirs where a real crystal's aren't.", "The remaining notes are on the crystal's structure and ground state.", "Spin–orbit coupling takes the ground state's density of states at the Fermi level from 0.00 to 2.16 per eV per atom."], "on_the_method": {"known_error": "We have no test on bands as narrow as its holes', whose masses depend strongly on the functional, and whose real carriers often hop as small polarons."}}, "run_times": {"this_property": ["r²SCAN+rVV10 single point with band energies, 5 runs (6 atoms, 100 k-points): from 15 s (bands at 1 k-point) to 32 s (bands at 80 k-points) on 4 vCPUs (Intel Xeon), summing to 2.1 min.", "r²SCAN+rVV10 single point with band energies, 2 runs (6 atoms, 100 k-points, bands at 320 k-points): 12 to 29 s each on 16 vCPUs.", "BoltzTraP2, band interpolation and Boltzmann transport (6 atoms, 9 bands, 232 irreducible k-points): 11 s on 4 vCPUs (AMD EPYC).", "Together these used 20 vCPU-minutes."]}}